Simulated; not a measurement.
{"material": "amorphous Nb₅₁Ta₁₇Ti₁₂Te₂₀ oxide", "family": "optical oxide films and glasses", "design": {"base": "Nb", "second": "Ti", "second_percent": 12, "third": "Te", "third_percent": 20, "fourth": "Ta", "fourth_percent": 17}, "nominal_atomic_percent": {"Nb": 15.27, "O": 70.06, "Ta": 5.09, "Te": 5.99, "Ti": 3.59}, "method": "One cell of this glass, which learned potentials quenched from the melt and DFT then relaxed. One cell's values scatter about the glass's. Springs kept the hot anions from pairing. So fast a quench leaves more disorder than a real glass has, and the composition may really crystallise or unmix. VASP then calculated the cells in r²SCAN+rVV10 at one k-point, without spin. A cell counts as relaxed if no force is over 0.15 eV/Å. A learned potential proposes how the ions follow a strain or a field, and directions in which it slides are pinned. That can leave one cell's modulus a fifth too high. The moduli are Voigt's averages, an upper bound. Neighbours are counted within 1.32 times the cation's usual distance to its three nearest anions, and their means are over the cations. The mean bond length averages each kind of bond's median. The formation energy is from the elements' crystals and molecules, whose runs had their own cutoff and k-meshes, with no correction. The electrons' responses are plain r²SCAN's. The spectrum is of independent electrons on a finer mesh, with the empty bands raised by HSE06's shift. Tauc's line is fitted where α is 30,000 to 200,000 per cm, and no gap is given where it ends well below the cells' lowest transitions. The index is at 633 nm, from ε∞ in a finite field, with that spectrum's dispersion.", "check_against_measurements": {"summary": "Against measurements on dense films and bulk glasses of oxides and oxynitrides, this method's mean error, and its root-mean-square error in a change, were: density 1% low and 5% (45 cases); Young's modulus 18% low and 21% (29 cases); index 1% high and 3% (34 cases); dielectric constant κ 3% low and 37% (76 cases); Tauc gap 13% low and 23% (31 cases, and 1 with no value). Over amorphous materials of all sorts, they were 1% high and 2% for 50 bond lengths, and 1% high and 13% for 53 coordination numbers. No formation energy or thermal conductivity was compared.", "properties": {"density": {"bar": "met", "least_change_taken_as_resolved": "12%"}, "Young's modulus": {"bar": "missed, with an error in a change of 21% (23% among films), against a bar of 11% and 64% for predicting no change", "least_change_taken_as_resolved": "26%"}, "refractive index": {"bar": "missed, with an error in a change of 4.1% among films, against a bar of 3.5% and 19% for predicting no change", "least_change_taken_as_resolved": "7%"}, "dielectric constant κ": {"bar": "missed, with an error in a change of 37% (45% among films), against a bar of 15% and 90% for predicting no change", "least_change_taken_as_resolved": "57%"}, "Tauc gap": {"bar": "missed, with an error in a change of 23%, against a bar of 9% and 39% for predicting no change", "least_change_taken_as_resolved": "26%"}, "mean bond length": {"bar": "missed, with an error in a change of 2.7% among films, against a bar of 2% and 22% for predicting no change", "least_change_taken_as_resolved": "4%"}, "mean coordination number": {"bar": "missed, with an error in a change of 13% (15% among films), against a bar of 10% and 69% for predicting no change", "least_change_taken_as_resolved": "17%"}}}, "atoms_in_the_cell": {"Nb": 15, "O": 70, "Ta": 5, "Te": 6, "Ti": 4}, "density_g_per_cm3": 5.379, "youngs_modulus_gpa": 87.069, "mean_coordination": 5.233, "mean_bond_length_angstrom": 1.947, "formation_energy_ev_per_atom": -2.611, "bulk_modulus_gpa": 72.242, "shear_modulus_gpa": 33.51, "failures": [], "structure_from_the_learned_potential": {"cubic_cell_side_angstrom": 11.042, "positions_angstrom": {"Nb": [[7.739, 2.208, 2.784], [4.514, 4.865, 9.645], [4.564, 8.346, 9.106], [10.341, 6.202, 9.081], [5.557, 6.769, 3.775], [6.731, 10.526, 10.904], [9.275, 9.974, 8.245], [9.295, 2.707, 8.533], [9.71, 4.345, 1.474], [6.439, 9.501, 6.025], [9.191, 9.958, 2.233], [6.762, 5.166, 6.562], [8.831, 6.402, 3.739], [1.333, 4.767, 3.324], [3.729, 1.736, 9.16]], "O": [[3.768, 0.75, 10.817], [5.944, 7.099, 1.897], [2.573, 7.554, 6.322], [7.205, 5.656, 4.561], [2.26, 6.345, 2.509], [4.496, 9.734, 6.104], [6.508, 2.097, 4.226], [2.069, 7.994, 0.717], [1.911, 10.529, 6.05], [0.849, 6.374, 10.155], [6.812, 1.062, 1.151], [5.205, 3.738, 5.461], [2.82, 3.692, 3.585], [6.275, 4.793, 10.946], [9.831, 6.691, 5.275], [0.406, 6.324, 7.46], [5.808, 8.631, 7.812], [8.087, 9.935, 9.758], [3.928, 0.01, 8.272], [9.819, 0.016, 0.808], [4.816, 5.142, 3.404], [8.781, 3.591, 3.329], [10.906, 0.924, 5.291], [3.369, 9.869, 1.942], [1.286, 5.92, 4.897], [8.055, 5.596, 1.893], [8.655, 8.019, 3.025], [0.272, 3.498, 4.364], [5.061, 6.368, 5.947], [9.513, 4.624, 8.535], [4.763, 3.036, 10.466], [5.078, 2.207, 7.85], [6.247, 1.005, 9.886], [3.381, 5.364, 0.112], [7.689, 2.935, 9.464], [5.238, 9.463, 10.51], [9.075, 0.769, 8.04], [1.276, 10.705, 0.272], [2.715, 8.94, 8.905], [10.431, 2.235, 9.908], [4.03, 1.522, 2.633], [1.88, 1.283, 8.558], [0.876, 4.57, 1.394], [7.519, 3.321, 6.726], [8.191, 3.144, 0.926], [10.237, 9.846, 3.853], [6.696, 8.084, 4.885], [3.661, 6.457, 8.458], [3.205, 3.738, 8.822], [10.396, 5.609, 2.901], [7.494, 9.621, 1.39], [1.568, 8.829, 3.842], [8.375, 9.352, 6.801], [9.695, 5.333, 10.952], [4.127, 7.933, 3.772], [5.958, 10.403, 4.186], [6.763, 0.363, 6.431], [9.599, 7.861, 9.026], [7.88, 6.26, 7.25], [1.724, 2.023, 0.748], [1.463, 0.444, 2.985], [10.431, 2.548, 1.632], [5.681, 4.879, 8.141], [10.498, 2.966, 6.985], [8.599, 0.577, 3.074], [5.277, 6.895, 10.147], [0.181, 10.028, 8.23], [10.544, 8.636, 1.347], [4.309, 1.481, 5.253], [5.95, 3.201, 2.098]], "Ta": [[2.104, 10.526, 7.893], [2.846, 0.642, 1.448], [6.582, 2.633, 11.009], [4.774, 3.145, 3.618], [6.061, 2.091, 6.297]], "Te": [[3.354, 5.879, 6.665], [0.793, 2.434, 5.834], [0.625, 8.961, 10.925], [7.022, 6.47, 0.459], [0.548, 7.397, 5.878], [4.14, 10.74, 4.503]], "Ti": [[1.863, 5.993, 0.638], [0.755, 10.577, 4.312], [0.024, 1.415, 0.427], [2.699, 8.286, 2.639]]}}, "structure_relaxed_by_dft": {"cubic_cell_side_angstrom": 11.054, "positions_angstrom": {"Nb": [[7.772, 2.199, 2.795], [4.563, 4.882, 9.675], [4.575, 8.342, 9.124], [10.342, 6.206, 9.067], [5.552, 6.774, 3.784], [6.77, 10.526, 10.913], [9.295, 9.985, 8.224], [9.273, 2.717, 8.52], [9.736, 4.346, 1.459], [6.445, 9.493, 6.05], [9.221, 9.944, 2.233], [6.774, 5.162, 6.554], [8.84, 6.386, 3.748], [1.347, 4.782, 3.329], [3.72, 1.768, 9.179]], "O": [[3.783, 0.762, 10.831], [5.956, 7.088, 1.906], [2.563, 7.549, 6.352], [7.204, 5.647, 4.568], [2.263, 6.36, 2.489], [4.464, 9.726, 6.14], [6.516, 2.1, 4.228], [2.056, 8.019, 0.71], [1.916, 10.63, 6.021], [0.817, 6.427, 10.169], [6.838, 1.039, 1.167], [5.21, 3.733, 5.486], [2.83, 3.715, 3.646], [6.287, 4.81, 10.983], [9.85, 6.698, 5.271], [0.399, 6.305, 7.449], [5.816, 8.612, 7.813], [8.125, 9.943, 9.751], [3.935, 0.079, 8.241], [9.839, 0.009, 0.797], [4.838, 5.127, 3.401], [8.783, 3.612, 3.346], [10.87, 0.965, 5.218], [3.368, 9.887, 1.937], [1.291, 5.958, 4.887], [8.066, 5.592, 1.888], [8.662, 8.008, 3.028], [0.262, 3.542, 4.386], [5.041, 6.364, 5.957], [9.501, 4.619, 8.531], [4.78, 3.052, 10.486], [5.111, 2.241, 7.893], [6.268, 0.995, 9.916], [3.365, 5.397, 0.078], [7.69, 2.942, 9.495], [5.269, 9.463, 10.5], [9.083, 0.764, 8.028], [1.286, 10.716, 0.261], [2.747, 8.985, 8.926], [10.395, 2.253, 9.927], [3.999, 1.559, 2.638], [1.855, 1.266, 8.609], [0.898, 4.567, 1.396], [7.535, 3.316, 6.749], [8.209, 3.132, 0.942], [10.235, 9.82, 3.878], [6.678, 8.061, 4.899], [3.665, 6.469, 8.473], [3.219, 3.746, 8.842], [10.411, 5.602, 2.898], [7.534, 9.601, 1.375], [1.577, 8.852, 3.854], [8.375, 9.363, 6.777], [9.715, 5.327, 10.952], [4.118, 7.932, 3.769], [5.952, 10.392, 4.247], [6.738, 0.344, 6.479], [9.62, 7.871, 8.987], [7.906, 6.259, 7.227], [1.714, 2.025, 0.728], [1.431, 0.435, 2.963], [10.445, 2.552, 1.649], [5.686, 4.907, 8.147], [10.534, 2.948, 6.999], [8.642, 0.565, 3.064], [5.295, 6.894, 10.18], [0.192, 10.039, 8.184], [10.601, 8.657, 1.384], [4.324, 1.456, 5.287], [5.964, 3.184, 2.091]], "Ta": [[2.12, 10.557, 7.881], [2.844, 0.647, 1.44], [6.589, 2.62, 11.049], [4.793, 3.144, 3.624], [6.057, 2.085, 6.326]], "Te": [[3.349, 5.881, 6.694], [0.78, 2.428, 5.812], [0.622, 8.987, 10.938], [7.047, 6.483, 0.481], [0.55, 7.397, 5.89], [4.123, 10.73, 4.56]], "Ti": [[1.845, 6.011, 0.621], [0.73, 10.597, 4.309], [0.006, 1.423, 0.412], [2.693, 8.31, 2.633]]}}, "run_times": ["melt and quench on the learned potential PET-MAD-S 1.6 (with VASP's single points, to correct its pressure), 6 runs (97 to 100 atoms): 7,082 to 8,133 s each on 4 vCPUs (AMD EPYC).", "r²SCAN+rVV10 relaxation in VASP, 6 runs (97 to 100 atoms): 943 to 3,061 s each on 16 vCPUs (AMD EPYC, Intel Xeon).", "r²SCAN response to a field in VASP, 4 runs (97 to 100 atoms): 1,765 to 4,827 s each on 16 vCPUs (AMD EPYC, Intel Xeon).", "r²SCAN+rVV10 force constants in VASP, 4 runs (97 to 100 atoms): 834 to 1,052 s each on 16 vCPUs (AMD EPYC, Intel Xeon).", "r²SCAN+rVV10 elastic constants in VASP, 5 runs (97 to 100 atoms): 906 to 2,250 s each on 16 vCPUs (AMD EPYC, Intel Xeon).", "HSE06 levels in VASP, 4 runs (97 to 100 atoms): 208 to 452 s each on 16 vCPUs (AMD EPYC, Intel Xeon).", "r²SCAN optical spectrum in VASP, 4 runs (97 to 100 atoms): 889 to 1,093 s each on 16 vCPUs (AMD EPYC, Intel Xeon).", "r²SCAN response to a field in VASP (again, by damped steps, as the Born charges had missed their sum rule), 2 runs (97 to 100 atoms): 2,874 to 5,228 s each on 16 vCPUs (Intel Xeon).", "r²SCAN+rVV10 elastic constants in VASP, with no result: 922 s on 16 vCPUs (AMD EPYC)."]}